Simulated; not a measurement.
{"formula": "Zr", "space_group": "Fm-3m", "property": "relaxed structure and formation energy", "method": {"name": "r²SCAN", "program": "dft", "known_error": "On elements in our tests, it missed measured volumes by 1.5% on average. Its competing phases and elements may have used any of our builds. Put on one zero, their energies agreed within 0.13 meV per atom in nine of ten, but about one magnetic run in fifty ended in another state."}, "notes": ["A learned potential took the relaxation's first steps, and DFT finished it. No distortion of lower symmetry was looked for, except any that an order of spins or orbitals brings, so the crystal may be unstable against one.", "The hull is built from a list of measured and predicted phases of these elements, in the same method. Most of those were relaxed by a learned potential and then loosely by DFT, which in a few left the potential's cell as it was.", "In our tests the cohesive energies of 22 transition metals missed by 0.4 eV per atom on average, and a compound carries its elements' errors in proportion.", "The states at the Fermi level are averaged over about 0.1 eV.", "A real form can lie above another if it is made at high pressure or temperature. DFT can also misrank two forms, as r²SCAN puts rutile above anatase, and hcp Co above bcc."], "values": {"formation_energy_eV_per_atom": 0.07, "energy_above_hull_meV_per_atom": 70, "cohesive_energy_eV_per_atom": 5.62, "band_gap_eV": 0.0, "states_at_fermi_level_per_eV_per_atom": 1.43, "unenhanced_sommerfeld_coefficient_mJ_per_K2_per_mol_of_atoms": 3.37, "density_g_per_cm3": 6.49, "volume_Å3_per_atom": 23.33, "magnetic_order": "none", "dimensions_of_bonding": 3, "is_polar": false, "nearest_neighbours_Å": {"Zr–Zr": 3.21}, "neighbours": {"Zr": "12 Zr at 3.21 Å [cuboctahedron]"}}, "measured": ["Measured on Zr (hex, P63/mmc): Sommerfeld coefficient 2.8 mJ/(K²·mol of atoms).", "Measured on Zr (α, A3, P63/mmc): Sommerfeld coefficient 2.77 mJ/(K²·mol of atoms).", "Measured on Zr (phase not stated): Sommerfeld coefficient 2.9 mJ/(K²·mol of atoms) (1.8 to 4.2 K, low-temperature calorimetry).", "Measured on Zr (phase not stated): band gap 0 eV (a metal, no gap).", "Measured on Zr (P63/mmc): band gap 0 eV (a metal, no gap).", "Measured on Zr (P63/mmc): cohesive energy 6.31 eV per atom (heat of atomization).", "Measured on Zr (P63/mmc): cohesive energy 6.316 eV per atom (0 K).", "Measured on Zr (P63/mmc): cohesive energy 6.25 eV per atom (0 K).", "Measured on Zr (hcp, P63/mmc): density 6.53 g/cm³ (298 K, uncertain).", "Measured on Zr (P63/mmc): density 6490 kg/m³ (343 K).", "Measured on Zr (P63/mmc): density 6.53 g/cm³.", "Measured on Zr (Im-3m): volume 23.72 Å³/atom (diffraction)."], "structure": {"cell": {"a": 4.536}, "sites": [["Zr", "4a", 0, 0, 0]], "relaxed_in": "r²SCAN", "before_relaxation": {"source": "a calculated one from the Alexandria database", "space_group": "Fm-3m", "cell": {"a": 4.53}, "sites": [["Zr", "4a", 0, 0, 0]]}}, "notes_on_the_results": {"notes": ["The formation energy is relative to ω-Zr (lower in r²SCAN than its usual form).", "Another structure of this formula, a measured one (COD 9008523) in space group P6_3/mmc, lies 57 meV per atom below the crystal. That structure has a formation energy of 0.012 eV per atom and 23.5 Å³ per atom, and is listed with 2 atoms in its primitive cell. On its own mesh of k-points, that structure's gap is zero in r²SCAN.", "The relaxed crystal is itself among the listed phases, one from the Materials Project, and the Materials Project or the COD lists a sample in its space group.", "No lower state came from starting with parallel or opposed spins. The first, coarse run had moments, which died in the relaxation."]}, "run_times": {"relaxation_and_ground_state": ["The learned potential PET-MAD, first guess at the structure, which DFT may not use (1 atom): 10 s on 4 vCPUs (Intel Xeon).", "r²SCAN single point, 6 runs: from 3 s (1 atom, 13×13×13 k-mesh, light settings) to 5 s (2 atoms, 1,372 k-points, spin-polarised, light settings) on 4 vCPUs (AMD EPYC), summing to 27 s.", "r²SCAN relaxation, 3 runs (1 atom): from 6 s (21×21×21 k-mesh, 4 steps) to 8 s (16×16×16 k-mesh, spin-polarised, 5 steps) on 4 vCPUs (AMD EPYC), summing to 22 s.", "r²SCAN single point with band energies (1 atom, 12×12×12 k-mesh, bands at 256 k-points): 4 s on 4 vCPUs (AMD EPYC).", "Together these used 4.2 vCPU-minutes."]}}